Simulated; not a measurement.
{"formula": "Cu2GaAlSe2S2", "space_group": "C2", "property": "self-trapping of a carrier as a small polaron", "of": {"carrier": "hole"}, "method": {"name": "r²SCAN supercell at one k-point, searched from several distortions in PBEsol, with the carrier's self-interaction avoided by taking its energy from an orbital of the distorted, neutral cell and its forces from a run with a twentieth of it", "program": "VASP 6.6.1, with our DFT code for the permittivities", "known_error": "In 34 cases in oxides and halides, of which only three were free holes, it agreed with measurement on whether a carrier traps itself."}, "notes": ["A starting distortion around a single atom was calculated for Cu, Se and S, and for no other element.", "Only a few of the crystal's bonds and sites were distorted, so a trap elsewhere isn't ruled out.", "The remaining notes are on the crystal's structure and ground state.", "r²SCAN puts Cu's and Ag's filled d levels too high, so such a compound's gap is typically 0.6 to 1.1 eV too narrow, and can close."], "values": {"trapping_energy_eV": 0.0}, "structure": {"cell": {"a": 7.705, "b": 10.788, "c": 5.462, "beta": 135.1}, "sites": [["Cu", "2a", 0, 0, 0], ["Cu", "2b", 0, 0.2795, 0.5], ["Ga", "2a", 0, 0.5131, 0], ["Al", "2b", 0, 0.7711, 0.5], ["Se", "4c", 0.2442, 0.1417, 0.9971], ["S", "4c", 0.249, 0.8897, 0.5072]], "relaxed_in": "r²SCAN", "starting_structure": "a calculated one from the Materials Project"}, "ground_state": {"method": "r²SCAN", "program": "our DFT code", "energy_above_hull_meV_per_atom": 30, "magnetic_order": "none"}, "notes_on_the_results": {"notes": ["The supercell has 48 atoms, and its images lie 10.2 Å apart. In that cell, at one mean-value k-point, away from Γ, VASP relaxed eight starting distortions with PBEsol, in which none bound the hole, and then the likeliest of them with r²SCAN. In r²SCAN, at that k-point, the undistorted cell's highest filled orbital is 66% on Cu, 17% on Se and 15% on S, counting only what lies within spheres about the atoms.", "No self-trapped hole was found. From the likeliest starting structure it spread too far to count as localised in both functionals, even when the forces that it exerts on the atoms were artificially increased. So the trapping energy is given as 0. A large polaron, wider than the cell, isn't ruled out."]}, "run_times": {"this_property": ["Our DFT code, r²SCAN single point (8 atoms, 75 k-points): 11 s on 4 vCPUs (Intel Xeon 6975P-C).", "Our DFT code, r²SCAN DFPT Γ-point phonons, permittivity and Born charges with their ground state (8 atoms, 128 k-points, further k-points of its own for the field's response): 93 s on 16 vCPUs (AMD EPYC)."]}}